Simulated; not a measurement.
{"formula": "Pb2MnPuO6", "space_group": "C2/m", "property": "orbital make-up of the electronic states", "method": {"name": "r²SCAN+U (U = 1.7 eV on Mn and 1 eV on Pu), with Löwdin's projections of the states", "program": "dft", "known_error": "We haven't tested it with a U on an f shell, and without a U another choice of orbitals often changes a share by 10 to 60% of itself, and typically moves a centre by 0.1 eV, or by 0.3 for an early metal's d and 0.7 for a metal's p."}, "notes": ["The DFT code projects the states on free atoms' orbitals, made orthogonal by Löwdin's method, and our own script averages over energy, so counts and shares are approximate.", "A shell's centre is the mean energy of the middle 80% of its filled states, over all its element's atoms, and its marks are the means around their 10% and 90% points. Its count includes its share of the bonds, so a formally empty shell has one too.", "What a shell has below the lowest energy that is counted, as in the 2s bands of N, O and F, is left out, so its count can be short.", "Energies are from the valence-band top, and states are counted down to −12 eV, or −17 for Pb 6s. A shell may have gaps between its marks, so its centre is a mean and needn't be a level. Weight in a distant band can pull a mark far out, and the centre too.", "The U lowers the filled states of the shell that it acts on and raises the empty ones, so these figures depend on its size.", "In reality the 5f states of Pu are much changed by spin–orbit coupling and by correlation, which are left out, so their figures are only a rough guide.", "The shares of the highest filled and the lowest empty state are means over any states that are degenerate with them. Those within 0.3 eV can differ, since a flatter band nearby can outweigh that state.", "The rest of the states lies in shells that aren't named, such as most elements' outer s, or in no orbital, as between the atoms. Most metals' empty p shells aren't projected on, so their neighbours' counts and shares take in part of that weight.", "The d shell of Pu is wide enough to take in part of the neighbours' states, so its weight in the filled states can be too high.", "These states are calculated without spin–orbit coupling, which would split Pb 6p.", "The remaining notes are on the crystal's structure and ground state.", "In our tests on oxides, the gap in r²SCAN with a U missed measured ones by 0.5 eV on average, and was about as often too wide as too narrow.", "r²SCAN+U can choose the wrong magnetic order, or give one to a crystal that really has none."], "caution": "The crystal's structure or ground state is in some doubt; see the notes after the results.", "structure": {"cell": {"a": 9.898, "b": 5.718, "c": 6.05, "beta": 123.42}, "sites": [["Pb", "4i", 0.2624, 0, 0.8071], ["Mn", "2a", 0, 0, 0], ["Pu", "2d", 0, 0.5, 0.5], ["O", "4i", 0.2718, 0, 0.3415], ["O", "8j", 0.0553, 0.2367, 0.8331]], "relaxed_in": "r²SCAN+U (U = 1.7 eV on Mn and 1 eV on Pu)", "starting_structure": "a calculated one from the Alexandria database"}, "values": {"filled_shells": {"Pb 6s": {"electrons_per_atom": 1.8, "centre_eV": -5.72, "lower_mark_eV": -7.6, "upper_mark_eV": -0.7}, "Pb 6p": {"electrons_per_atom": 0.9, "centre_eV": -3.19, "lower_mark_eV": -5.0, "upper_mark_eV": -0.9}, "Mn 3d": {"electrons_per_atom": 4.9, "centre_eV": -3.47, "lower_mark_eV": -5.1, "upper_mark_eV": -1.0}, "Pu 6d": {"electrons_per_atom": 1.6, "centre_eV": -4.51, "lower_mark_eV": -7.5, "upper_mark_eV": -2.2}, "Pu 5f": {"electrons_per_atom": 4.9, "centre_eV": -1.65, "lower_mark_eV": -3.7, "upper_mark_eV": -0.4}, "O 2p": {"electrons_per_atom": 4.8, "centre_eV": -2.87, "lower_mark_eV": -5.1, "upper_mark_eV": -1.0}}, "shares_within_0.3_eV_of_the_valence_band_top_percent": {"O 2p": 52, "Pu 5f": 28, "Pb 6s": 10, "Mn 3d": 4, "Pb 6p": 4, "the rest": 2}, "shares_within_0.3_eV_of_the_conduction_band_bottom_percent": {"Pu 5f": 66, "O 2p": 17, "Mn 3d": 9, "Pb 6p": 3, "the rest": 4}, "shares_of_the_highest_filled_state_percent": {"O 2p": 57, "Pu 5f": 25, "Pb 6s": 11, "Pb 6p": 5, "the rest": 2}, "shares_of_the_lowest_empty_state_percent": {"Pu 5f": 58, "O 2p": 16, "Mn 3d": 15, "Pb 6p": 5, "Pu 6d": 1, "the rest": 6}}, "ground_state": {"method": "r²SCAN+U", "program": "dft", "energy_above_hull_meV_per_atom": 123, "magnetic_order": "antiferromagnetic"}, "notes_on_the_results": {"notes": ["The remaining notes are on the crystal's structure and ground state.", "The ground state's moments on plutonium are the spins alone, without the orbital moments that spin–orbit coupling brings. The real moments on plutonium, and their order, may be quite different, or they may vanish.", "The electrons with a U may settle in several states, and this is the lowest that a search found in this cell."]}, "run_times": {"this_property": ["r²SCAN+U single point with density of states (20 atoms, 60 k-points, 630-point k-mesh for the density of states, spin-polarised): 4.2 min on 16 vCPUs (Intel Xeon)."]}}